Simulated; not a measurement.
{"formula": "Li2PbSiSe4", "space_group": "Cm", "property": "electric field gradients and quadrupole couplings", "method": {"name": "r²SCAN", "program": "dft", "known_error": "In our tests on 74 crystals, 83 quadrupole couplings of various elements lay typically 10% from the measured ones, and within 25% four times in five, though small ones can be far off."}, "notes": ["The gradients are for atoms at rest. Vzz is the tensor's principal value of largest size. A coupling is the size of eQVzz/h, for the isotope's tabulated quadrupole moment Q (Stone, IAEA, INDC(NDS)-0833, 2021). A site's number counts its element's sites in the structure's order.", "Spin–orbit coupling is left out, which can move the gradients at and beside Pb. In our tests it moved some heavy elements' by next to nothing, and Bi's in Bi₂Se₃ by over half.", "We haven't compared a gradient at Pb with measurement, so the known error doesn't cover it.", "The remaining notes are on the crystal's structure and ground state.", "The gap in r²SCAN is typically 20 to 30% too narrow, by our tests.", "With spin–orbit coupling a gap in r²SCAN is usually too narrow, so it needn't be nearer the real one than the gap without."], "structure": {"cell": {"a": 8.153, "b": 9.628, "c": 6.296, "beta": 129.84}, "sites": [["Li", "4b", 0, 0.2497, 0], ["Pb", "2a", 0.0249, 0, 0.5332], ["Si", "2a", 0.4956, 0, 0.4906], ["Se", "2a", 0.1455, 0, 0.098], ["Se", "2a", 0.5162, 0, 0.8688], ["Se", "4b", 0.1593, 0.3061, 0.4999]], "relaxed_in": "r²SCAN", "starting_structure": "a calculated one from the Open Quantum Materials Database"}, "values": {"sites": {"Li": {"Vzz_1e21_V_per_m2": 0.163, "asymmetry": 0.03, "Vzz_axis": "along a", "isotope": "7Li", "quadrupole_coupling_size_MHz": 0.158, "highest_NQR_line_MHz": 0.079}, "Pb": {"Vzz_1e21_V_per_m2": -3.82, "asymmetry": 0.53}, "Si": {"Vzz_1e21_V_per_m2": 0.36, "asymmetry": 0.2}, "Se1": {"Vzz_1e21_V_per_m2": 23.7, "asymmetry": 0.72}, "Se2": {"Vzz_1e21_V_per_m2": 23.8, "asymmetry": 0.78}, "Se3": {"Vzz_1e21_V_per_m2": 24.9, "asymmetry": 0.56}}}, "ground_state": {"method": "r²SCAN", "program": "dft", "energy_above_hull_meV_per_atom": 6, "magnetic_order": "none"}, "run_times": {"this_property": ["r²SCAN single point with electric field gradients (8 atoms, 192 k-points): 14 s on 4 vCPUs (AMD EPYC)."]}}